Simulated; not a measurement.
{"formula": "KAg2AsO4", "space_group": "I-42m", "property": "relaxed structure and formation energy", "method": {"name": "r²SCAN", "program": "dft", "known_error": "On oxides and halides in our tests, it missed measured formation enthalpies by 0.07 eV per atom and volumes by 1% on average. Its competing phases and elements may have used any of our builds. Put on one zero, their energies agreed within 0.13 meV per atom in nine of ten, but about one magnetic run in fifty ended in another state."}, "notes": ["The hull is built from a list of measured and predicted phases of these elements, in the same method. Most of those were relaxed by a learned potential and then loosely by DFT, which in a few left the potential's cell as it was.", "In our tests the cohesive energies of 22 transition metals missed by 0.4 eV per atom on average, and a compound carries its elements' errors in proportion.", "The formation energy is relative to bcc K, fcc Ag, black As (not its usual form) and O₂ molecules.", "Our list of phases has no other structure of this formula, so none was compared.", "r²SCAN puts Cu's and Ag's filled d levels too high, so such a compound's gap is typically 0.8 to 1.5 eV too narrow, and can close."], "caution": "Some of these results are doubtful; see the notes after them.", "structure": {"cell": {"a": 5.936, "c": 6.942}, "sites": [["K", "2a", 0, 0, 0], ["Ag", "4d", 0, 0.5, 0.25], ["As", "2b", 0, 0, 0.5], ["O", "8i", 0.1668, 0.1668, 0.6394]], "relaxed_in": "r²SCAN", "before_relaxation": {"source": "a measured one from the Crystallography Open Database", "space_group": "I-42m", "cell": {"a": 5.903, "c": 7.082}, "sites": [["K", "2a", 0, 0, 0], ["Ag", "4d", 0, 0.5, 0.25], ["As", "2b", 0, 0, 0.5], ["O", "8i", 0.1675, 0.1675, 0.636]]}}, "values": {"formation_energy_eV_per_atom": -1.148, "energy_above_hull_meV_per_atom": 0, "cohesive_energy_eV_per_atom": 3.75, "band_gap_eV": 0.66, "gap_is_direct": false, "least_direct_gap_eV": 1.54, "density_g_per_cm3": 5.35, "volume_Å3_per_atom": 15.29, "magnetic_order": "none", "dimensions_of_bonding": 3, "is_polar": false, "nearest_neighbours_Å": {"As–O": 1.7, "Ag–O": 2.34, "K–O": 2.87}, "neighbours": {"K": "8 O (4 at 2.87 and 4 at 2.96 Å) [KO₈ triangular dodecahedron]", "Ag": "4 O at 2.34 Å [AgO₄, with angles of 96 and 142°]", "As": "4 O at 1.70 Å [AsO₄ tetrahedron]", "O": "1 As at 1.70 Å, 2 Ag at 2.34 Å and 2 K at 2.87 and 2.96 Å"}, "shortest_distances_of_other_pairs_Å": {"K–Ag": 3.44, "Ag–Ag": 3.47}, "lowest_mixture_of_other_formulas": [{"formula": "Ag3AsO4", "space_group": "C2/c", "share_of_atoms": 0.5, "formation_energy_eV_per_atom": -0.757, "structure_is_by_analogy": true}, {"formula": "K4As2O7", "space_group": "C2/c", "share_of_atoms": 0.406, "formation_energy_eV_per_atom": -1.829, "structure_is_by_analogy": true}, {"formula": "Ag2O", "space_group": "Pn-3m", "share_of_atoms": 0.094, "formation_energy_eV_per_atom": -0.148, "structure_is_from": "the Materials Project"}], "energy_above_that_mixture_meV_per_atom": -12}, "measured": ["Measured at an unlisted temperature: a = 5.903 Å and c = 7.082 Å (Zeitschrift für Kristallographie - New Crystal Structures 219, 345, 2004; COD 8100228). The relaxed volume is 0.9% smaller. In the measured cell, the relaxed fractional coordinates put every atom within 0.03 Å of its measured place.", "Measured: volume 15.42 Å³/atom (293 K, diffraction)."], "notes_on_the_results": {"notes": ["A learned potential took the relaxation's first steps, and DFT finished it. Its relaxation looked for no distortion of lower symmetry, except any that an order of spins or orbitals brings. A separate calculation of its harmonic phonons, in the same method, gave an imaginary mode. That may mean that the crystal would distort at 0 K. These values are for the structure as given.", "With a gap as narrow as this crystal's, r²SCAN can put the wrong valley lowest, as it does in Ge.", "Through its 4 O, Ag shares corners with 4 Ag (Ag–O–Ag 127°) and 4 As. Through its 4 O, As shares corners with 8 Ag. That count leaves out K.", "The relaxed crystal is itself among the listed phases, one from the Materials Project, and the Materials Project or the COD lists a sample in its space group.", "No lower state came from starting with parallel or opposed spins.", "The band gap is indirect, from the zone-boundary point k = (0, 0, 1) to Γ. The least direct gap lies at Γ. Here k is in the reciprocal axes of the conventional cell."]}, "run_times": {"relaxation_and_ground_state": ["r²SCAN single point, 5 runs (8 atoms): from 7 s (5×5×5 k-mesh, light settings) to 12 s (8×8×8 k-mesh) on 4 vCPUs (AMD EPYC), summing to 43 s.", "r²SCAN relaxation (8 atoms, 192 k-points, 4 steps): 11 s on 4 vCPUs (AMD EPYC).", "r²SCAN single point with band energies, 2 runs (8 atoms, 192 k-points): 10 s (bands at 6 k-points) and 17 s (bands at 107 k-points) on 4 vCPUs (AMD EPYC).", "Together these used 5.4 vCPU-minutes."]}}